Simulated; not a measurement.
{"formula": "Ti2AlN", "space_group": "P6_3/mmc", "property": "relaxed structure and ground state", "method": {"name": "revPBE+D3", "program": "dft", "in_general": "The crystal is relaxed with density functional theory in a plane-wave PAW code, using revPBE+D3, with spin. That is revPBE, a GGA functional, with the D3(BJ) correction for dispersion forces. DFT starts from a learned potential's guess (PET-MAD or PET-OMat) where that lies near the starting structure, and from the starting structure too where the guess goes far. A few collinear magnetic orders are tried wherever a moment survives, and the relaxation keeps the starting symmetry unless such an order lowers it. All this is at 0 K, for perfectly ordered crystals, without zero-point energy, spin–orbit coupling or a Hubbard U."}, "values": {"volume_Å3_per_atom": 12.52, "density_g_per_cm3": 4.53, "formation_energy_eV_per_atom": -1.217, "band_gap_eV": 0.0, "magnetic_order": "none"}, "structure": {"cell": {"a": 2.936, "c": 13.412}, "sites": [["Ti", "4f", "1/3", "2/3", 0.5869], ["Al", "2c", "1/3", "2/3", 0.25], ["N", "2a", 0, 0, 0]], "relaxed_in": "revPBE+D3", "starting_structure": "a calculated one from the Materials Project", "before_relaxation": {"space_group": "P6_3/mmc", "cell": {"a": 2.98, "c": 13.624}, "sites": [["Ti", "4f", "1/3", "2/3", 0.5858], ["Al", "2c", "1/3", "2/3", 0.25], ["N", "2a", 0, 0, 0]]}}, "notes_on_the_results": {"notes": ["Relaxed Ti₂AlN: space group P6_3/mmc, 8 atoms in the primitive cell, 12.52 Å³ per atom, 4.53 g/cm³", "Neighbours: Ti has 3 N at 2.06 Å, 3 Al at 2.77 Å and 9 Ti (3 at 2.88 and 6 at 2.94 Å). Al has 6 Ti at 2.77 Å and 6 Al at 2.94 Å [anticuboctahedron]. N has 6 Ti at 2.06 Å [NTi₆ octahedron].", "Formation energy: −1.217 eV per atom, from ω-Ti (space group P6/mmm; revPBE+D3 puts this form 19 meV per atom lower than hcp Ti), fcc Al (space group Fm-3m) and N₂ molecules.", "Magnetism: no moments. No lower state came from starting with parallel spins.", "Band gap (revPBE+D3): none, so it is a metal. The density of states at the Fermi level, averaged over about 0.1 eV, is 0.46 per eV per atom."]}, "run_times": {"this_calculation": ["revPBE+D3 single point, 5 runs (8 atoms): from 8 s (432 k-points, light settings) to 14 s (1,156 k-points) on 4 vCPUs (Intel Xeon), summing to 52 s.", "revPBE+D3 relaxation, 2 runs (8 atoms): 17 s (441 k-points, 5 steps) and 20 s (1,156 k-points, 4 steps) on 4 vCPUs (Intel Xeon).", "revPBE+D3 single point with band energies (8 atoms, 507 k-points, bands at 174 k-points): 16 s on 4 vCPUs (Intel Xeon).", "s-dftd3, D3 dispersion energies at several volumes (8 atoms): 1 s on 4 vCPUs (AMD EPYC).", "Together these used 7.1 vCPU-minutes."]}}